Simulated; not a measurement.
{"formula": "Na3AcSb2Se6", "space_group": "C2/m", "property": "relaxed structure and formation energy", "method": {"name": "r²SCAN+rVV10", "program": "dft", "known_error": "On compounds with a large volume per atom in our tests, it missed measured formation enthalpies by 0.06 eV per atom and volumes by 1.7% on average."}, "notes": ["A learned potential took the relaxation's first steps, and DFT finished it. No distortion of lower symmetry was looked for, except any that an order of spins or orbitals brings, so the crystal may be unstable against one.", "The values with spin–orbit coupling rest on a further run, with no atom moved. All the others leave it out.", "The hull is built from a list of measured and predicted phases of these elements, in the same method. Most of those were relaxed by a learned potential and then loosely by DFT, which in a few left the potential's cell as it was.", "A label such as Na1 counts that element's sites, in the structure's order.", "The formation energy is relative to bcc Na, fcc Ac, rhombohedral Sb and trigonal Se.", "Our list of phases has no other structure of this formula, so none was compared.", "Actinium has no stable isotope, so this crystal is radioactive.", "The gap in r²SCAN+rVV10 is typically 20 to 30% too narrow, by our tests.", "With spin–orbit coupling a gap in r²SCAN+rVV10 is usually too narrow, so it needn't be nearer the real one than the gap without."], "values": {"formation_energy_eV_per_atom": -1.145, "energy_above_hull_meV_per_atom": 23, "cohesive_energy_eV_per_atom": 3.57, "band_gap_eV": 1.88, "gap_is_direct": false, "least_direct_gap_eV": 2.1, "density_g_per_cm3": 5.2, "volume_Å3_per_atom": 26.95, "magnetic_order": "none", "formation_energy_with_spin_orbit_eV_per_atom": -1.139, "band_gap_with_spin_orbit_eV": 1.78, "least_direct_gap_with_spin_orbit_eV": 1.99, "dimensions_of_bonding": 3, "is_polar": false, "nearest_neighbours_Å": {"Sb–Se": 2.89, "Na–Se": 2.92, "Ac–Se": 3.08}, "neighbours": {"Na1": "6 Se (2 at 2.92 and 4 at 3.11 Å) [NaSe₆ octahedron, angles 86 to 94°]", "Na2": "6 Se (2 at 2.93, 2 at 3.08 and 2 at 3.10 Å) [NaSe₆ octahedron, angles 86 to 94°]", "Ac": "6 Se at 3.08 Å [AcSe₆ octahedron, angles 86 to 94°]", "Sb": "6 Se (2 at 2.89, 2 at 2.90 and 2 at 2.93 Å) [SbSe₆ octahedron, angles 86 to 93°]", "Se1": "3 Na (1 at 2.92 and 2 at 3.08 Å), 2 Sb at 2.93 Å and 1 Ac at 3.08 Å", "Se2": "2 Sb at 2.89 and 2.90 Å, 3 Na (1 at 2.93, 1 at 3.10 and 1 at 3.11 Å) and 1 Ac at 3.08 Å"}, "lowest_mixture_of_other_formulas": [{"formula": "NaSbSe2", "space_group": "C2/c", "share_of_atoms": 0.533, "formation_energy_eV_per_atom": -0.751, "structure_is_by_analogy": true}, {"formula": "NaAc5Se8", "space_group": "I-4", "share_of_atoms": 0.233, "formation_energy_eV_per_atom": -2.303, "structure_is_from": "Alexandria"}, {"formula": "Na3SbSe3", "space_group": "P2_13", "share_of_atoms": 0.233, "formation_energy_eV_per_atom": -0.987, "structure_is_from": "the Materials Project"}], "energy_above_that_mixture_meV_per_atom": 23}, "structure": {"cell": {"a": 7.323, "b": 12.721, "c": 7.366, "beta": 109.48}, "sites": [["Na", "2a", 0, 0, 0], ["Na", "4g", 0, 0.334, 0], ["Ac", "2d", 0, 0.5, 0.5], ["Sb", "4h", 0, 0.1676, 0.5], ["Se", "4i", 0.2296, 0, 0.7431], ["Se", "8j", 0.2445, 0.1768, 0.2609]], "relaxed_in": "r²SCAN+rVV10", "before_relaxation": {"source": "a calculated one from the Alexandria database", "space_group": "C2/m", "cell": {"a": 7.401, "b": 12.848, "c": 7.503, "beta": 109.26}, "sites": [["Na", "2a", 0, 0, 0], ["Na", "4g", 0, 0.3323, 0], ["Ac", "2d", 0, 0.5, 0.5], ["Sb", "4h", 0, 0.1673, 0.5], ["Se", "4i", 0.2287, 0, 0.7388], ["Se", "8j", 0.2464, 0.1763, 0.2654]]}}, "notes_on_the_results": {"notes": ["Through its 6 Se, each Na shares edges with 6 Na, 2 Ac and 4 Sb, and corners with 2 Ac and 4 Sb. Through its 6 Se, Ac shares edges with 6 Na and 6 Sb, and corners with 6 Na. Through its 6 Se, Sb shares edges with 6 Na, 3 Ac and 3 Sb, and corners with 6 Na.", "No moments survive from a start with parallel spins.", "The band gap is indirect, from a point near k = (0.36, 0.39, 0.21) to the zone-boundary point k = (0, 0, 0.5). The least direct gap lies at a point near k = (0.11, 0, 0.33). Here k is in the reciprocal axes of the conventional cell."]}, "run_times": {"relaxation_and_ground_state": ["The learned potential PET-MAD, first guess at the structure, which DFT may not use (12 atoms): 19 s on 4 vCPUs (Intel Xeon).", "r²SCAN+rVV10 single point, 2 runs (12 atoms, 3×3×3 k-mesh): 46 s and 98 s (spin-polarised) on 4 vCPUs (Intel Xeon).", "r²SCAN+rVV10 single point (12 atoms, 5×5×5 k-mesh): 31 s on 16 vCPUs (Intel Xeon).", "r²SCAN+rVV10 relaxation (12 atoms, 3×3×3 k-mesh, 5 steps): 53 s on 16 vCPUs (Intel Xeon).", "r²SCAN+rVV10 single point with band energies, 3 runs (12 atoms, 40 k-points): from 19 s (bands at 30 k-points) to 29 s (bands at 34 k-points) on 16 vCPUs (Intel Xeon), summing to 76 s.", "r²SCAN+rVV10 single point with band energies (12 atoms, 40 k-points, bands at 11 k-points): 61 s on 4 vCPUs (Intel Xeon).", "r²SCAN+rVV10+SOC single point with band energies, 2 runs (12 atoms, 3×3×3 k-mesh): 97 s (bands at 11 k-points) and 16 min (with a search for the band edges over many further k-points) on 16 vCPUs (Intel Xeon).", "Together these used 5.6 vCPU-hours."]}}